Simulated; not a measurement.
{"formula": "C9H11Cl3N6Pt", "space_group": "P2_1/m", "property": "electric field gradients and quadrupole couplings", "method": {"name": "r²SCAN+rVV10", "program": "dft", "known_error": "In our tests on 74 crystals, 83 quadrupole couplings of various elements lay typically 10% from the measured ones, and within 25% four times in five, though small ones can be far off."}, "notes": ["The gradients are for atoms at rest. Vzz is the tensor's principal value of largest size. A coupling is the size of eQVzz/h, for the isotope's tabulated quadrupole moment Q (Stone, IAEA, INDC(NDS)-0833, 2021). A site's number counts its element's sites in the structure's order.", "Spin–orbit coupling is left out, which can move the gradients at and beside Pt. In our tests it moved some heavy elements' by next to nothing, and Bi's in Bi₂Se₃ by over half.", "Our tests had no ²H, and no ¹⁴N in a molecule. Where water or a CH₃, NH₃ or NH₄ group turns, a measured coupling is an average, and can be far smaller.", "The remaining notes are on the crystal's structure and ground state.", "In a crystal of molecules, the gap in r²SCAN+rVV10 was typically 35 to 45% narrower than by G₀W₀ in our tests."], "caution": "Some of these results are doubtful; see the notes after them.", "values": {"sites": {"Pt": {"Vzz_1e21_V_per_m2": null}, "C1": {"Vzz_1e21_V_per_m2": -2.5, "asymmetry": 0.17}, "C2": {"Vzz_1e21_V_per_m2": 1.43, "asymmetry": 0.27}, "C3": {"Vzz_1e21_V_per_m2": -2.16, "asymmetry": 0.63}, "C4": {"Vzz_1e21_V_per_m2": -2.69, "asymmetry": 0.35}, "C5": {"Vzz_1e21_V_per_m2": -2.9, "asymmetry": 0.27}, "C6": {"Vzz_1e21_V_per_m2": 1.57, "asymmetry": 0.54}, "N1": {"Vzz_1e21_V_per_m2": -5.22, "asymmetry": 0.85, "isotope": "14N", "quadrupole_coupling_size_MHz": 2.58, "highest_NQR_line_MHz": 2.48}, "N2": {"Vzz_1e21_V_per_m2": 7.71, "asymmetry": 0.77, "isotope": "14N", "quadrupole_coupling_size_MHz": 3.81, "highest_NQR_line_MHz": 3.58}, "N3": {"Vzz_1e21_V_per_m2": 6.63, "asymmetry": 0.54, "isotope": "14N", "quadrupole_coupling_size_MHz": 3.28, "highest_NQR_line_MHz": 2.9}, "N4": {"Vzz_1e21_V_per_m2": 6.91, "asymmetry": 0.72, "isotope": "14N", "quadrupole_coupling_size_MHz": 3.41, "highest_NQR_line_MHz": 3.18}, "H1": {"Vzz_1e21_V_per_m2": 2.95, "asymmetry": 0.07, "isotope": "2H", "quadrupole_coupling_size_MHz": 0.204, "highest_NQR_line_MHz": 0.157}, "H2": {"Vzz_1e21_V_per_m2": 3.04, "asymmetry": 0.06, "isotope": "2H", "quadrupole_coupling_size_MHz": 0.21, "highest_NQR_line_MHz": 0.161}, "H3": {"Vzz_1e21_V_per_m2": 2.97, "asymmetry": 0.07, "isotope": "2H", "quadrupole_coupling_size_MHz": 0.205, "highest_NQR_line_MHz": 0.157}, "H4": {"Vzz_1e21_V_per_m2": 2.94, "asymmetry": 0.07, "isotope": "2H", "quadrupole_coupling_size_MHz": 0.203, "highest_NQR_line_MHz": 0.156}, "H5": {"Vzz_1e21_V_per_m2": 2.85, "asymmetry": 0.07, "isotope": "2H", "quadrupole_coupling_size_MHz": 0.197, "highest_NQR_line_MHz": 0.151}, "H6": {"Vzz_1e21_V_per_m2": 2.59, "asymmetry": 0.17, "isotope": "2H", "quadrupole_coupling_size_MHz": 0.179, "highest_NQR_line_MHz": 0.142}, "H7": {"Vzz_1e21_V_per_m2": 2.94, "asymmetry": 0.06, "isotope": "2H", "quadrupole_coupling_size_MHz": 0.203, "highest_NQR_line_MHz": 0.155}, "Cl1": {"Vzz_1e21_V_per_m2": 26.2, "asymmetry": 0.02, "Vzz_axis": "towards a neighbouring Pt", "isotope": "35Cl", "quadrupole_coupling_size_MHz": 51.7, "highest_NQR_line_MHz": 25.8}, "Cl2": {"Vzz_1e21_V_per_m2": 29.0, "asymmetry": 0.04, "Vzz_axis": "towards a neighbouring Pt", "isotope": "35Cl", "quadrupole_coupling_size_MHz": 57.2, "highest_NQR_line_MHz": 28.6}}}, "structure": {"cell": {"a": 6.822, "b": 13.351, "c": 7.544, "beta": 94.51}, "sites": [["Pt", "2e", 0.1826, 0.25, 0.4889], ["C", "2e", 0.3298, 0.25, 0.8809], ["C", "2e", 0.5076, 0.25, 0.9841], ["C", "2e", 0.651, 0.25, 0.8622], ["C", "4f", 0.2737, 0.0697, 0.2562], ["C", "4f", 0.4064, 0.5481, 0.6849], ["C", "4f", 0.4313, 0.0096, 0.2162], ["N", "2e", 0.3713, 0.25, 0.7094], ["N", "2e", 0.5671, 0.25, 0.6955], ["N", "4f", 0.3382, 0.1401, 0.3729], ["N", "4f", 0.467, 0.6265, 0.5931], ["H", "2e", 0.1806, 0.25, 0.9181], ["H", "2e", 0.5297, 0.25, 0.127], ["H", "2e", 0.809, 0.25, 0.8837], ["H", "4f", 0.121, 0.0676, 0.2082], ["H", "4f", 0.2546, 0.5248, 0.6701], ["H", "4f", 0.3954, 0.6675, 0.4911], ["H", "4f", 0.4274, 0.5539, 0.1277], ["Cl", "2e", 0.9562, 0.25, 0.2388], ["Cl", "4f", -0.0004, 0.1269, 0.6152]], "relaxed_in": "r²SCAN+rVV10", "starting_structure": "a measured one from the Crystallography Open Database"}, "ground_state": {"method": "r²SCAN+rVV10", "program": "dft", "energy_above_hull_meV_per_atom": 304, "magnetic_order": "none"}, "notes_on_the_results": {"notes": ["In 10²¹ V/m², Vzz comes out as −4.88 (asymmetry 0.92) at Pt. That isn't given as a value, since it's what is left of large parts that cancel, on which our codes have disagreed.", "By Löwdin's projections, Cl1's p orbital along the axis of Vzz holds 1.55 electrons, and the two across it 1.97 each on average; Cl2's p orbital along the axis of Vzz holds 1.50 electrons, and the two across it 1.97 each on average. These counts move charge from anions to cations, so they compare only between sites with like neighbours, and to about 0.03 electron. In our tests such counts followed large changes of a gradient, but not always those of about 10%.", "Where the asymmetry is near 1, Vzz's sign and axis say little."]}, "run_times": {"this_property": ["r²SCAN+rVV10 single point with electric field gradients (60 atoms, 60 k-points): 22 s on 16 vCPUs (AMD EPYC).", "r²SCAN+rVV10 single point (60 atoms, 60 k-points): 51 s on 16 vCPUs (Intel Xeon).", "Together these used 19 vCPU-minutes."]}}